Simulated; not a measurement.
{"formula": "CaY3Mn4O12", "space_group": "Pm", "property": "magnetic ground state among collinear orders", "method": {"name": "r²SCAN+U (U = 1.7 eV on Mn)", "program": "dft", "known_error": "On oxides and halides with a U in our tests, it told rightly whether a magnet has a net moment or is an antiferromagnet in 158 of 184, missed measured ordered moments by 0.3 μB on average, and gave an order to 10 of 11 that really have none. Its competing phases and elements may have used one too. Put on one zero, their energies agreed within 0.13 meV per atom in nine of ten, but about one magnetic run in fifty ended in another state."}, "notes": ["The moments are spins alone, and a site's is that within a sphere whose radius is about 0.4 of its atom's shortest bond.", "A label such as Mn1 counts that element's sites, in the structure's order.", "The polarisation is averaged over about 0.1 eV."], "caution": "Some of these results are doubtful; see the notes after them.", "values": {"magnetic_order": "ferromagnetic", "kind_of_order_is_decided_in_this_method": false, "net_moment_μB_per_formula_unit": 15.0, "magnetisation_T": 0.79, "site_moments_μB": {"Mn1": 3.37, "Mn2": 3.14}, "spin_polarisation_at_fermi_level_percent": 100, "whole_band_gap_of_the_insulating_spin_eV": 4.01, "list_of_orders": [{"order": "parallel spins", "energy_meV_per_magnetic_atom": 0}, {"order": "spins opposed in none of the Mn1–Mn1 pairs at 3.71 Å, none of the Mn2–Mn2 pairs at 3.72 Å, all at 3.76 Å, none of the Mn1–Mn2 pairs at 3.82 Å and none at 3.85 Å", "energy_meV_per_magnetic_atom": 26}, {"order": "spins opposed in all of the Mn1–Mn1 pairs at 3.71 Å, all of the Mn2–Mn2 pairs at 3.72 Å, none at 3.76 Å, none of the Mn1–Mn2 pairs at 3.82 Å and none at 3.85 Å", "energy_meV_per_magnetic_atom": 27}, {"order": "spins opposed in all of the Mn1–Mn1 pairs at 3.71 Å, all of the Mn2–Mn2 pairs at 3.72 Å, all at 3.76 Å, all of the Mn1–Mn2 pairs at 3.82 Å and all at 3.85 Å", "energy_meV_per_magnetic_atom": 196}]}, "structure": {"cell": {"a": 5.276, "b": 7.477, "c": 5.611, "beta": 90.96}, "sites": [["Ca", "1a", 0.0016, 0, 0.0038], ["Y", "1a", 0.4719, 0, 0.5115], ["Y", "1b", 0.504, 0.5, 0.3708], ["Y", "1b", 0.9689, 0.5, 0.869], ["Mn", "2c", 0.4842, 0.2482, 0.9425], ["Mn", "2c", 0.9897, 0.2487, 0.4385], ["O", "1a", 0.577, 0, 0.9079], ["O", "1a", 0.8847, 0, 0.4125], ["O", "1b", 0.0901, 0.5, 0.4721], ["O", "1b", 0.3835, 0.5, 0.9726], ["O", "2c", 0.1892, 0.204, 0.7393], ["O", "2c", 0.289, 0.2043, 0.2601], ["O", "2c", 0.6969, 0.3028, 0.6297], ["O", "2c", 0.7862, 0.3066, 0.1388]], "relaxed_in": "r²SCAN+U (U = 1.7 eV on Mn)", "starting_structure": "a guess, made by putting other elements into another crystal's structure, and relaxing or resizing it with learned potentials"}, "ground_state": {"method": "r²SCAN+U", "program": "dft", "energy_above_hull_meV_per_atom": 2}, "notes_on_the_results": {"notes": ["By their coarse meshes of k-points, the list's energies can be several meV off.", "The pairs that O bridges at over 140° are Mn–O–Mn at 3.71 to 3.92 Å (146 to 151°).", "This is the lowest state found from 32 collinear starts. The list's distances and energies, per Mn, are from rougher runs with fewer k-points, on the structure relaxed from parallel spins. With the two compared states relaxed and with the full k-points, the best other state of short period (spins opposed in none of the Mn1–Mn1 pairs at 3.71 Å, none of Mn2–Mn2 at 3.72 Å, none at 3.76 Å, none of Mn1–Mn2 at 3.82 Å and all at 3.85 Å) lies 46 meV per Mn higher. An order that turns over less often, as with two layers up and two down, lies closer to parallel spins, at +25 meV per Mn with the full k-points, but isn't counted as the best other state. At least one more order whose period is longer than the shortest in its direction lies closer too, and isn't counted either. The list leaves out further states, from +54 up.", "The electrons with a U may settle in several states, and this is the lowest that a search found in this cell.", "The ground state's Fermi level lies about 1.4 eV above a gap of about 0.5 eV, with 3 electrons between them for every 20 atoms. It is a half-metal, with its gap in the minority spin.", "The crystal comes out as a metal with its U, which suits insulators: a U favours moments, and an order of charges or orbitals that would open a gap can be missed."]}}